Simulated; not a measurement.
{"formula": "Mg3GeN", "space_group": "Pm-3m", "property": "plasma frequency and Fermi velocity", "method": {"name": "r²SCAN", "program": "The DFT code and BoltzTraP2 26.3.1", "known_error": "In our tests on 28 metals, its plasma frequencies missed the measured ones by 13% in the median and were mostly too high, most of all in the magnets Fe and FeSn, at 1.7 and 2.6 times the measured."}, "notes": ["BoltzTraP2 interpolated the bands from 110 irreducible k-points. The sums over the Fermi surface are at 300 K, without spin–orbit coupling. The plasma frequency is Drude's, unscreened. All electrons are taken to have one mean free path λ, which isn't calculated. Correlations that make electrons heavier are left out.", "These are the figures of the magnetic order that is given, and can change much with that order."], "caution": "The crystal's structure or ground state is in some doubt; see the notes after the results.", "structure": {"cell": {"a": 4.238}, "sites": [["Mg", "3c", 0, 0.5, 0.5], ["Ge", "1a", 0, 0, 0], ["N", "1b", 0.5, 0.5, 0.5]], "relaxed_in": "r²SCAN", "starting_structure": "a calculated one from the Open Quantum Materials Database"}, "values": {"plasma_frequency_eV": 4.2, "rms_fermi_velocity_1e5_m_per_s": 4.05, "resistivity_times_mean_free_path_1e-16_ohm_m2": 13.3, "spin_polarisation_of_current_percent": -12}, "ground_state": {"method": "r²SCAN", "program": "dft", "energy_above_hull_meV_per_atom": 100, "magnetic_order": "ferromagnetic", "kind_of_order_is_decided_in_this_method": false}, "notes_on_the_results": {"notes": ["The mean plasma frequency is 2.78 eV for the majority spin and 3.15 eV for the minority spin, which add in squares. In these sums the two spins have 0.40 and 0.22 states per eV and atom, with root-mean-square velocities of 3.34 and 5.11 × 10⁵ m/s. With one relaxation time, the current's spin polarisation is 12%, in favour of the minority spin.", "The remaining notes are on the crystal's structure and ground state.", "The magnetic order is undecided, since the lowest states are too close to rank with confidence. DFT often gives a metal weak moments that the real one lacks, so this one's may not be real."]}, "run_times": {"this_property": ["r²SCAN single point with band energies, 2 runs (5 atoms, 1,372 k-points, spin-polarised): 15 s (bands at 56 k-points) and 18 s (bands at 110 k-points) on 4 vCPUs (AMD EPYC).", "r²SCAN single point with band energies (5 atoms, 1,372 k-points, bands at 320 k-points, spin-polarised): 6 s on 16 vCPUs (AMD EPYC).", "BoltzTraP2, band interpolation and Boltzmann transport, 2 runs (5 atoms, 6 bands): 8 s (56 irreducible k-points) and 8 s (110 irreducible k-points) on 4 vCPUs (AMD EPYC).", "Together these used 4.9 vCPU-minutes."]}}